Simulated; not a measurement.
{"formula": "La3InSe6", "space_group": "Cmc2_1", "property": "large polarons", "method": {"name": "r²SCAN+rVV10, by Fröhlich's model and Feynman's solution of it, from the band masses, the Born charges and the vibrations at Γ, with the response to a field in r²SCAN", "program": "dft", "known_error": "In our tests on six simple semiconductors and halides, the electrons' coupling lay within 20% of the value that follows from measurements in five (listed by Devreese, arXiv:cond-mat/0004497) and was half of it in CuCl (whose measured phonon we took from memory), and holes, edges of d or f bands and compounds of Pb, Bi or Po weren't tested."}, "notes": ["Spin–orbit coupling is left out. Where an edge is made of the levels of In or Se, other than s levels, it can change that carrier's mass severalfold, and the other values change with the mass.", "Masses are in electron masses, at the polar phonons' energy from each band edge, and α is the Fröhlich coupling. The model leaves out short-range forces, which can trap a carrier whatever its α.", "Here k is in the reciprocal vectors of the cell that is given.", "The remaining notes are on the crystal's structure and ground state.", "The gap in r²SCAN+rVV10 is typically 20 to 30% too narrow, by our tests."], "caution": "Some of these results are doubtful; see the notes after them.", "values": {"electron_frohlich_coupling": 1.83, "electron_polaron_binding_meV": 47, "electron_polaron_mass_m_e": 1.4, "hole_frohlich_coupling": null, "hole_polaron_binding_meV": null, "hole_polaron_mass_m_e": null, "mean_longitudinal_polar_phonon_meV": 25}, "structure": {"cell": {"a": 11.665, "b": 14.487, "c": 7.104}, "sites": [["La", "4a", 0, 0.0991, 0], ["La", "8b", 0.1852, 0.4011, 0.0869], ["In", "4a", 0, 0.3006, 0.6232], ["Se", "4a", 0, 0.2793, 0.2651], ["Se", "4a", 0, 0.4656, 0.7785], ["Se", "8b", 0.1617, 0.0293, 0.2925], ["Se", "8b", 0.1713, 0.2331, 0.8114]], "relaxed_in": "r²SCAN+rVV10", "starting_structure": "a calculated one from the Open Quantum Materials Database"}, "ground_state": {"method": "r²SCAN+rVV10", "program": "dft", "energy_above_hull_meV_per_atom": 29, "magnetic_order": "none"}, "notes_on_the_results": {"notes": ["ε∞ is 6.69 and ε₀ is 13.6, and 1/ε∞ − 1/ε₀, as a mean over directions, is 0.0757. The longitudinal polar modes that screen most lie between 21 and 29 meV.", "Electrons, at a point near k = (0, 0, 0.39): the conductivity mass is 0.90, and α uses ⟨√m⟩² = 1.0. Summed over the polar modes, α is 1.83, and with a mean phonon of 25 meV the length √(ħ/2mω) is 12.1 Å. The polaron is bound by 46.7 meV, and its mass is 1.4. With the band's anisotropy, the coupling is taken to add to the polaron's mass as α = 2.18 would in a round band. By direction and band, the masses run from about 0.48 to 2.9 or more, so one mass stands for them only roughly. Another valley at a point near the zone-boundary point k = (0, 1, 0), 0.11 eV further from the gap, is left out.", "Holes, at Γ: the conductivity mass is 0.67, and α uses ⟨√m⟩² = 0.91. Summed over the polar modes, α is 1.70, and with a mean phonon of 25 meV the length √(ħ/2mω) is 13.0 Å. The polaron is bound by 43.3 meV, and its mass is 1.1. With the band's anisotropy, the coupling is taken to add to the polaron's mass as α = 2.50 would in a round band. By direction and band, the masses run from about 0.28 to 5.5 or more, so one mass stands for them only roughly. None of these numbers for the holes counts as a value, since in r²SCAN+rVV10 another valley at a point near k = (0, 0.94, 0), or a flat stretch of the band, lies within 0.05 eV of their edge, and the model leaves that out.", "The remaining notes are on the crystal's structure and ground state.", "The crystal lies 29 meV per atom above another structure of this formula, one built by analogy with a form of Pr₃InSe₆, in space group Pnnm."]}, "run_times": {"this_property": ["r²SCAN+rVV10 finite-difference Γ-point phonons with their ground state (20 atoms, 32 k-points): 7.8 min on 16 vCPUs (Intel Xeon).", "r²SCAN DFPT permittivity and Born charges with their ground state (20 atoms, 32 k-points, further k-points of its own for the field's response): 53 s on 16 vCPUs (Intel Xeon).", "r²SCAN+rVV10 single point with band energies, 6 runs (20 atoms, 16 k-points): from 13 s (bands at 14 k-points) to 88 s (bands at 56 k-points) on 16 vCPUs (Intel Xeon), summing to 4.0 min.", "r²SCAN+rVV10 single point with band energies, 2 runs (20 atoms, 16 k-points): 25 s (bands at 1 k-point) and 52 s (bands at 7 k-points) on 4 vCPUs (Intel Xeon).", "Together these used 3.5 vCPU-hours."]}}